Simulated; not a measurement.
{"property": "hyperfine couplings of a paramagnetic defect, as ESR and ENDOR would see them", "host": "bulk hexagonal BN", "formula": "BN", "defect": "Mg on a site of B next to Si on a site of B", "symbol": "Mg_B–Si_B", "charge": 1, "spin_S": "1/2", "method": "Every coupling is calculated by DFT, and not measured, in the plane-wave PAW program VASP 6.6.1 (a patched build), with the tensors as in Szász, Hornos, Marsman and Gali (Phys. Rev. B 88, 075202). Each is under its method's name: the screened hybrid HSE06; DD-PBE0, an unscreened hybrid with a share of 1/ε∞ = 0.262 of exact exchange (with ε∞ from r²SCAN in our DFT code); the meta-GGA r²SCAN; or the GGA PBEsol. With less exact exchange a trapped carrier tends to spread further. The cell has 168 sites, on the measured lattice (Wyckoff, Crystal Structures, volume 1, 1963), with the Γ point alone, a cutoff of 405 eV and the PAW files B, Mg_pv, N and Si_GW. The starting structure and the spin came from an earlier search over sites, shapes and spins, in r²SCAN and HSE06 in our DFT code. HSE06 relaxed it at that spin, aiming at forces under 0.05 eV/Å. Each method was then made self-consistent at that one structure and spin, from HSE06's orbitals. The contact term includes VASP's perturbative term for the core's polarisation at B and N, which VASP finds with a GGA's potential in every method. It leaves out the frozen core's polarisation at Mg and Si. The calculation is scalar-relativistic, with no spin–orbit coupling, and so has no g shift and no orbital term. It has no vibrations either. Nuclear spins, moments and abundances are from EasySpin's table, after Stone (IAEA INDC(NDS)-0658 and 0650).", "lab_check": "For nuclei other than transition-metal guests' own, the method passed its check against 73 measured couplings of 45 centres: HSE06's median error in a coupling's size was 7%, with 65 within 30%. DD-PBE0's was 7%, r²SCAN's 10% and PBEsol's 19%. HSE06's median error in 16 measured quadrupole couplings' sizes was 8%, and 58 of 71 centres had the point group of their source's model. Signs weren't checked, and many of the measured values were read from abstracts or from others' tables. Another 8 measured centres have no finished calculation.", "known_error": "In tests in HSE06 on a few centres, the largest coupling of the atom with the most spin changed by up to 7% in a cell twice as large (5 centres, in SiC, AlN, Si₃N₄ and HfO₂), by up to 3% with a higher cutoff and finer grids (9 centres), and by under 1% when relaxed further (10). In the first two of those tests, weaker couplings changed by up to 11% and 6%. All of those were at the Γ point. For five more centres in smaller cells of InGaZnO₄, In₂O₃ and ZnO, three of them at a mean-value point, the higher cutoff and finer grids changed none by over 4%. In narrower gaps the spin reaches further, and the errors are larger: for Se⁺ in Si, in PBEsol, 512 sites on a mesh changed the nearest Si's coupling by about 20%, and a weaker one by over a factor of two. Each PAW file was tested on a few small radicals or free ions, against all-electron X2C in PySCF in the same functional, with the coupling's operator by our own code. Each isotope below has VASP's error in a for the worst test with s-like spin, and for the worst with pure p or d spin, whose a comes from polarisation alone, where there was such a test. Those errors are percentages of the all-electron HSE06 value, and a positive one lies on the side away from zero. With p or d spin, much of r²SCAN's and PBEsol's difference from HSE06 in a is this error in the core's treatment, so b and the atoms' spins compare the functionals more fairly. The field gradients weren't tested in that way. Quadrupole couplings of B, Zn, Ga, Ge and In may be somewhat off. Searching 61 defects again, with three times the random moves, found a lower state at 7 of their 183 stable charges (4%).", "definitions": "Couplings are for H = S·A·I, with the state's whole spin S, and include the sign of the isotope's magnetic moment. The isotropic part a is the contact term. The axial part b is half of the dipolar principal value of largest size, so an axial tensor has a + 2b along its axis and a − b across it. At g = 2, 28.0 MHz splits a line by 1 mT. Vzz is the electric field gradient's principal value of largest size, and η is |Vxx − Vyy|/|Vzz|. In the methods other than HSE06, b and Vzz are from the principal values whose axes lie nearest to HSE06's. An atom's spin is the net spin, in electrons, of all the space that is nearer to it than to any other atom, so a vacancy's is shared among its neighbours. The parts by angular momentum are those within its PAW sphere, which misses much of a diffuse orbital and can take in some of a neighbour's. Places are in Å from the defect's middle. They and the axes are in the Cartesian frame of the primitive cell below. A small v is a vacancy.", "structure_in_HSE06": {"in_words": "One Mg lies between the sites, with 4 N at 1.92 to 2.19 Å. One Si lies 0.84 Å from a 3-fold site of B, with 4 N at 1.63 to 1.99 Å. A 3-fold site of B is empty, 1.07 Å from the Mg and 2.60 Å from the Si. Those two atoms are 2.96 Å apart.", "atoms_as_element_x_y_z_spin": ["Mg 0.70 -0.02 0.98 0.00", "Si -1.58 0.01 -0.91 0.01", "N -0.27 -0.88 -0.50 0.11", "N 0.87 1.62 0.02 0.03", "N 2.27 -0.82 0.03 0.68", "N -1.61 1.60 -0.37 0.00", "N -2.99 -0.77 -0.44 0.01", "N -1.62 0.02 -2.90 0.00"]}, "spin_on_all_atoms_by_element": {"HSE06": {"B": 0.02, "Mg": 0.0, "N": 0.97, "Si": 0.01}, "DD-PBE0": {"B": 0.02, "Mg": 0.0, "N": 0.97, "Si": 0.01}, "r²SCAN": {"B": 0.01, "Mg": 0.0, "N": 0.98, "Si": 0.01}, "PBEsol": {"B": 0.04, "Mg": 0.01, "N": 0.94, "Si": 0.01}}, "isotopes": {"²⁹Si": {"I": "1/2", "γ/2π_MHz/T": -8.465, "natural_abundance_percent": 4.6832, "tests_on_radicals": {"with s-like spin": {"all_electron_a_in_HSE06_MHz": -416, "VASP's_error_percent": {"HSE06": 1, "r²SCAN": -5, "PBEsol": 2}}, "with pure p spin": {"all_electron_a_in_HSE06_MHz": -145, "VASP's_error_percent": {"HSE06": 3, "r²SCAN": -15, "PBEsol": 8}}, "VASP's_error_in_b_in_HSE06_percent": -1}}, "²⁵Mg": {"I": "5/2", "γ/2π_MHz/T": -2.608, "Q_barn": 0.199, "natural_abundance_percent": 10.0, "tests_on_radicals": {"with s-like spin": {"all_electron_a_in_HSE06_MHz": -177, "VASP's_error_percent": {"HSE06": 0, "r²SCAN": -6, "PBEsol": 0}}, "VASP's_error_in_b_in_HSE06_percent": 1}}, "¹⁴N": {"I": "1", "γ/2π_MHz/T": 3.078, "Q_barn": 0.02044, "natural_abundance_percent": 99.632, "tests_on_radicals": {"with s-like spin": {"all_electron_a_in_HSE06_MHz": 127, "VASP's_error_percent": {"HSE06": 2, "r²SCAN": 13, "PBEsol": 5}}, "with pure p spin": {"all_electron_a_in_HSE06_MHz": 26.2, "VASP's_error_percent": {"HSE06": 6, "r²SCAN": 67, "PBEsol": 22}}, "VASP's_error_in_b_in_HSE06_percent": 3}}, "¹¹B": {"I": "3/2", "γ/2π_MHz/T": 13.663, "Q_barn": 0.04059, "natural_abundance_percent": 80.1, "tests_on_radicals": {"with s-like spin": {"all_electron_a_in_HSE06_MHz": 375, "VASP's_error_percent": {"HSE06": 1, "r²SCAN": 2, "PBEsol": 4}}, "with pure p spin": {"all_electron_a_in_HSE06_MHz": -22.0, "VASP's_error_percent": {"HSE06": 99, "r²SCAN": -81, "PBEsol": 5}}, "VASP's_error_in_b_in_HSE06_percent": 2}}}, "about_the_shells": "No symmetry was imposed on the runs. The approximate point group has those of the crystal's operations that keep the nearby atoms within 0.07 Å (0.2 Å in a flexible network, if its bonds match), and the main spins and their couplings within 15%, in HSE06 or on a mesh if one was run. Spins and tensors are averaged over it, since the supercell and its k-point often have less symmetry than the defect. Where they split like nuclei by more than that, the group found is too low. A shell is the nuclei of one element that lie about as far from the defect's middle and whose principal values match within about 5% of the largest, by symmetry or by chance. Its values are their mean, and its place, neighbours and axis are those of one of them. Only the defect's own atoms, those with the most spin and the most strongly coupled are given, and none that lies nearly as close to the defect's image in the next cell. The values are for one frozen structure, whose spin can be gathered on fewer atoms than ESR finds. A real centre that hops or tunnels between like distortions shows their average, and one on another of the host's sites may differ.", "approximate_point_group": "C1", "shells": [{"nucleus": "²⁹Si", "count": 1, "role": "the defect's own", "place_Å": "-1.58 0.01 -0.91", "from_the_nearest_atom_with_the_most_spin_Å": 4.05, "neighbours": "4 N at 1.63 to 1.99 Å", "spin_on_each_atom": {"HSE06": 0.009, "DD-PBE0": 0.009, "r²SCAN": 0.01, "PBEsol": 0.013}, "spin_in_its_sphere_in_HSE06": {"s": 0.001, "p": 0.005, "d": 0.004}, "isotropic_a_MHz": {"HSE06": -9.47, "DD-PBE0": -9.41, "r²SCAN": -10.4, "PBEsol": -12.4}, "axial_b_MHz": {"HSE06": -2.39, "DD-PBE0": -2.33, "r²SCAN": -2.68, "PBEsol": -3.14}, "principal_values_in_HSE06_MHz": [-14.2, -7.21, -6.94], "axis_of_b_in_HSE06": "-0.62 0.75 -0.23"}, {"nucleus": "²⁵Mg", "count": 1, "role": "the defect's own", "place_Å": "0.70 -0.02 0.98", "from_the_nearest_atom_with_the_most_spin_Å": 2.0, "neighbours": "4 N at 1.92 to 2.19 Å", "spin_on_each_atom": {"HSE06": 0.003, "DD-PBE0": 0.003, "r²SCAN": 0.003, "PBEsol": 0.006}, "spin_in_its_sphere_in_HSE06": {"s": -0.003, "p": 0.001, "d": 0.003}, "isotropic_a_MHz": {"HSE06": 6.9, "DD-PBE0": 6.9, "r²SCAN": 6.27, "PBEsol": 5.54}, "axial_b_MHz": {"HSE06": -0.79, "DD-PBE0": -0.8, "r²SCAN": -0.72, "PBEsol": -0.73}, "principal_values_in_HSE06_MHz": [7.86, 7.51, 5.32], "axis_of_b_in_HSE06": "0.86 -0.43 -0.27", "quadrupole_coupling_eQVzz/h_MHz": {"HSE06": 11.6, "DD-PBE0": 11.6, "r²SCAN": 10.8, "PBEsol": 9.66}, "η_in_HSE06": 0.03}, {"nucleus": "¹⁴N", "count": 1, "role": "the one with the most spin in HSE06", "place_Å": "2.27 -0.82 0.03", "neighbours": "2 B at 1.43 to 1.44 Å and 1 Mg at 2.00 Å", "spin_on_each_atom": {"HSE06": 0.68, "DD-PBE0": 0.688, "r²SCAN": 0.638, "PBEsol": 0.535}, "spin_in_its_sphere_in_HSE06": {"s": 0.025, "p": 0.478}, "isotropic_a_MHz": {"HSE06": 45.0, "DD-PBE0": 45.1, "r²SCAN": 60.7, "PBEsol": 32.4}, "core's_part_of_a_in_HSE06_MHz": -34.7, "axial_b_MHz": {"HSE06": 35.1, "DD-PBE0": 35.5, "r²SCAN": 33.6, "PBEsol": 27.5}, "principal_values_in_HSE06_MHz": [115, 10.8, 8.97], "axis_of_b_in_HSE06": "0.78 -0.42 0.46", "quadrupole_coupling_eQVzz/h_MHz": {"HSE06": 4.16, "DD-PBE0": 4.23, "r²SCAN": 3.72, "PBEsol": 2.87}, "η_in_HSE06": 0.45}, {"nucleus": "¹⁴N", "count": 1, "place_Å": "-0.27 -0.88 -0.50", "from_the_nearest_atom_with_the_most_spin_Å": 2.6, "neighbours": "1 B at 1.39 Å, 1 Si at 1.63 Å and 1 Mg at 1.97 Å", "spin_on_each_atom": {"HSE06": 0.11, "DD-PBE0": 0.107, "r²SCAN": 0.122, "PBEsol": 0.141}, "spin_in_its_sphere_in_HSE06": {"s": 0.01, "p": 0.079}, "isotropic_a_MHz": {"HSE06": 25.3, "DD-PBE0": 25.3, "r²SCAN": 26.5, "PBEsol": 22.1}, "core's_part_of_a_in_HSE06_MHz": -5.37, "axial_b_MHz": {"HSE06": 5.82, "DD-PBE0": 5.66, "r²SCAN": 6.36, "PBEsol": 6.9}, "principal_values_in_HSE06_MHz": [37.0, 19.7, 19.3], "axis_of_b_in_HSE06": "0.98 0.20 -0.08", "quadrupole_coupling_eQVzz/h_MHz": {"HSE06": -1.27, "DD-PBE0": -1.29, "r²SCAN": -1.24, "PBEsol": -1.16}, "η_in_HSE06": 0.73}, {"nucleus": "¹¹B", "count": 1, "place_Å": "2.15 -2.23 -0.15", "from_the_nearest_atom_with_the_most_spin_Å": 1.43, "neighbours": "3 N at 1.43 to 1.44 Å", "spin_on_each_atom": {"HSE06": 0.001, "DD-PBE0": 0.001, "r²SCAN": -0.003, "PBEsol": 0.006}, "spin_in_its_sphere_in_HSE06": {"s": -0.004, "p": -0.006}, "isotropic_a_MHz": {"HSE06": -19.8, "DD-PBE0": -20.0, "r²SCAN": -22.6, "PBEsol": -12.8}, "core's_part_of_a_in_HSE06_MHz": 0.9, "axial_b_MHz": {"HSE06": 4.63, "DD-PBE0": 4.68, "r²SCAN": 4.32, "PBEsol": 3.79}, "principal_values_in_HSE06_MHz": [-25.9, -22.9, -10.5], "axis_of_b_in_HSE06": "0.08 0.95 0.30", "quadrupole_coupling_eQVzz/h_MHz": {"HSE06": 3.73, "DD-PBE0": 3.75, "r²SCAN": 3.76, "PBEsol": 3.45}, "η_in_HSE06": 0.18}, {"nucleus": "¹¹B", "count": 1, "place_Å": "3.42 0.04 -0.12", "from_the_nearest_atom_with_the_most_spin_Å": 1.44, "neighbours": "3 N at 1.44 to 1.45 Å", "spin_on_each_atom": {"HSE06": 0.006, "DD-PBE0": 0.006, "r²SCAN": 0.001, "PBEsol": 0.01}, "spin_in_its_sphere_in_HSE06": {"s": -0.003, "p": -0.003}, "isotropic_a_MHz": {"HSE06": -15.9, "DD-PBE0": -16.1, "r²SCAN": -19.0, "PBEsol": -9.56}, "core's_part_of_a_in_HSE06_MHz": 0.57, "axial_b_MHz": {"HSE06": 5.07, "DD-PBE0": 5.13, "r²SCAN": 4.69, "PBEsol": 4.02}, "principal_values_in_HSE06_MHz": [-22.5, -19.4, -5.72], "axis_of_b_in_HSE06": "0.75 0.58 -0.30", "quadrupole_coupling_eQVzz/h_MHz": {"HSE06": 3.65, "DD-PBE0": 3.67, "r²SCAN": 3.69, "PBEsol": 3.39}, "η_in_HSE06": 0.26}, {"nucleus": "¹⁴N", "count": 1, "place_Å": "4.66 -0.71 -0.11", "from_the_nearest_atom_with_the_most_spin_Å": 2.39, "neighbours": "3 B at 1.44 to 1.45 Å", "spin_on_each_atom": {"HSE06": 0.042, "DD-PBE0": 0.041, "r²SCAN": 0.044, "PBEsol": 0.042}, "spin_in_its_sphere_in_HSE06": {"s": 0.004, "p": 0.032}, "isotropic_a_MHz": {"HSE06": 8.79, "DD-PBE0": 8.87, "r²SCAN": 9.7, "PBEsol": 7.24}, "core's_part_of_a_in_HSE06_MHz": -2.33, "axial_b_MHz": {"HSE06": 2.59, "DD-PBE0": 2.58, "r²SCAN": 2.77, "PBEsol": 2.55}, "principal_values_in_HSE06_MHz": [14.0, 6.29, 6.1], "axis_of_b_in_HSE06": "0.85 -0.17 -0.49", "quadrupole_coupling_eQVzz/h_MHz": {"HSE06": 0.26, "DD-PBE0": 0.26, "r²SCAN": 0.25, "PBEsol": 0.26}, "η_in_HSE06": 0.86}, {"nucleus": "¹⁴N", "count": 1, "place_Å": "3.41 -2.91 -0.11", "from_the_nearest_atom_with_the_most_spin_Å": 2.39, "neighbours": "3 B at 1.43 to 1.45 Å", "spin_on_each_atom": {"HSE06": 0.043, "DD-PBE0": 0.043, "r²SCAN": 0.046, "PBEsol": 0.045}, "spin_in_its_sphere_in_HSE06": {"s": 0.004, "p": 0.033}, "isotropic_a_MHz": {"HSE06": 8.5, "DD-PBE0": 8.59, "r²SCAN": 9.41, "PBEsol": 6.96}, "core's_part_of_a_in_HSE06_MHz": -2.44, "axial_b_MHz": {"HSE06": 2.68, "DD-PBE0": 2.67, "r²SCAN": 2.88, "PBEsol": 2.71}, "principal_values_in_HSE06_MHz": [13.9, 5.93, 5.71], "axis_of_b_in_HSE06": "-0.59 0.62 0.52", "quadrupole_coupling_eQVzz/h_MHz": {"HSE06": 0.22, "DD-PBE0": 0.22, "r²SCAN": 0.24, "PBEsol": 0.33}, "η_in_HSE06": 0.75}], "agreement_between_methods": {"about": "Each is against HSE06. The overlap is 1 − Σ|s − s′|/Σ(|s| + |s′|) over all atoms, and is 1 where their spins are the same. The counts and the mean are over the shells above that have a principal value of 5 MHz or more in HSE06, and the mean is of the changes' sizes, in the principal value whose axis lies nearest to that of HSE06's largest. DD-PBE0 has nearly HSE06's share of exact exchange in this host, so their agreement is little test.", "DD-PBE0": {"overlap_of_the_atoms'_spins": 0.99, "shells_with_the_same_sign_of_a": "8 of 8", "same_strongest_shell": true, "mean_change_in_the_largest_principal_value_percent": 1}, "r²SCAN": {"overlap_of_the_atoms'_spins": 0.95, "shells_with_the_same_sign_of_a": "8 of 8", "same_strongest_shell": true, "mean_change_in_the_largest_principal_value_percent": 10}, "PBEsol": {"overlap_of_the_atoms'_spins": 0.86, "shells_with_the_same_sign_of_a": "8 of 8", "same_strongest_shell": true, "mean_change_in_the_largest_principal_value_percent": 20}}, "host_crystal": {"space_group": "P6_3/mmc", "primitive_cell_Å": ["2.5040 0.0000 0.0000", "-1.2520 2.1685 0.0000", "0.0000 0.0000 6.6610"], "supercell_matrix": [[-2, 3, -1], [-2, 3, 1], [5, 3, -1]], "nearest_image_Å": 12.8}, "run_times": ["a rough start in PBEsol or PBEsol+U, an HSE06 relaxation, and the couplings in HSE06 and then in the three other methods, in VASP (168 atoms): 1,667 s on 16 vCPUs (Intel Xeon)."]}